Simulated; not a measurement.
{"formula": "DyCu4Al8", "space_group": "I4/mmm", "property": "Raman spectrum", "method": {"name": "harmonic modes at Γ, from force constants by perturbation theory in r²SCAN", "program": "Our DFT code, with our own scripts for the modes and their symmetries", "known_error": "In our tests on 8 metals, half of 23 measured Raman lines were met within 2.1%, but three were 13 to 15% off."}, "notes": ["The lines' areas aren't calculated.", "The k-points can move a metal's low modes far: in our tests a denser mesh raised one by half in one metal, and made a large imaginary one real in another.", "Our tests of these vibrations against measurement had no crystal with a partly filled 4f shell in the core.", "The remaining notes are on the crystal's structure and ground state.", "Dy is calculated as trivalent, with its 4f electrons held in the core, so their moment and levels are left out. Its PAW file is pslibrary's, regenerated with an added f projector that was set by agreement with VASP."], "caution": "Some of these results are doubtful; see the notes after them.", "structure": {"cell": {"a": 8.735, "c": 5.089}, "sites": [["Dy", "2a", 0, 0, 0], ["Cu", "8f", 0.25, 0.25, 0.25], ["Al", "8i", 0.3482, 0, 0], ["Al", "8j", 0.281, 0.5, 0]], "relaxed_in": "r²SCAN", "starting_structure": "a calculated one from the Materials Project"}, "values": {"lines_allowed_by_symmetry": 8, "strongest_line_cm-1": null, "strongest_line_percent_of_area": null, "strongest_line_efficiency_1e-9_per_cm_per_sr": null, "total_efficiency_1e-9_per_cm_per_sr": null, "lines": [{"frequency_cm-1": 161, "symmetry": "Eg", "kinetic_energy_and_motion": "Al 100%"}, {"frequency_cm-1": 177, "symmetry": "B1g", "kinetic_energy_and_motion": "Al 100%"}, {"frequency_cm-1": 254, "symmetry": "B2g", "kinetic_energy_and_motion": "Al 100%"}, {"frequency_cm-1": 305, "symmetry": "A1g", "kinetic_energy_and_motion": "Al 100%"}, {"frequency_cm-1": 313, "symmetry": "Eg", "kinetic_energy_and_motion": "Al 100%"}, {"frequency_cm-1": 344, "symmetry": "B1g", "kinetic_energy_and_motion": "Al 100%"}, {"frequency_cm-1": 356, "symmetry": "A1g", "kinetic_energy_and_motion": "Al 100%"}, {"frequency_cm-1": 390, "symmetry": "B2g", "kinetic_energy_and_motion": "Al 100%"}], "optical_modes_by_where_symmetry_allows_them": {"Raman": "2A1g + 2B1g + 2B2g + 2Eg", "infrared": "4A2u + 7Eu", "neither Raman nor infrared": "A1u + 2A2g + 2B1u + 3B2u"}}, "ground_state": {"method": "r²SCAN", "program": "our DFT code", "energy_above_hull_meV_per_atom": 0, "magnetic_order_without_4f_moments": "none"}, "notes_on_the_results": {"notes": ["In r²SCAN the crystal has no gap, so any laser would be in resonance.", "A separate calculation of its harmonic spectrum, by frozen waves, found no imaginary mode at its own wavevectors."]}, "run_times": {"this_property": ["Our DFT code, r²SCAN DFPT Γ-point phonons with their ground state (13 atoms, 500 k-points): 12 min on 16 vCPUs (Intel Xeon)."]}}